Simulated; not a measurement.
{"formula": "Cs3CrF7", "space_group": "Pbam", "property": "magnetic ordering temperature, exchange couplings and magnons", "method": {"name": "r²SCAN+U (U = 1 eV on Cr) fit to collinear orders' energies, with a classical Monte Carlo", "program": "The DFT code and UppASD 6.0.2", "known_error": "On oxides and fluorides with a U it was mostly too low, and came within a quarter of the measured ordering temperature for 7 of 9 in our first test but only 1 of 11 in a second, where it gave 0.1 to 2 times the measured one, and it was far too high for a ferromagnetic iodide."}, "notes": ["These values belong to the calculated collinear order, which may well not be the real one, and another order would have others.", "The couplings are from the energies of collinear orders, with the relaxed crystal held. 15 runs were made, in cells of up to 44 atoms. The k-meshes have 24 to 54 points.", "The Curie–Weiss temperature is much rougher than an ordering temperature, and can have the wrong sign where couplings compete.", "A coupling's neighbours are the number of such pairs that an atom of its first site has, on average.", "With the same couplings, quantum spins S would have mean-field and Curie–Weiss temperatures (S + 1)/S times as large as these classical ones.", "With a U the couplings and magnons may still be too strong. Classical spins order too low, which can hide that in the temperature.", "The remaining notes are on the crystal's structure and ground state.", "In our tests on five chlorides and bromides, the gap in r²SCAN with a U was up to 1.5 eV too narrow. We have tested no fluoride, whose gap may be several eV too narrow.", "r²SCAN+U can choose the wrong magnetic order, or give one to a crystal that really has none.", "With a U, an order of the d orbitals can distort a crystal far more than it really does."], "caution": "The crystal's structure or ground state is in some doubt; see the notes after the results.", "values": {"curie_temperature_K": 0.45, "mean_field_temperature_K": 0.64, "curie_weiss_temperature_K": 0.64, "model_keeps_the_order": true, "magnon_bandwidth_meV": 0.32, "spin_wave_stiffness_meV_Å2": 0.98, "exchange_stiffness_pJ_per_m": 0.0, "mean_spins_with_what_they_induce_μB": {"Cr": 2.0}, "chief_couplings": [{"pair": "Cr–Cr", "distance_Å": 5.9, "neighbours": 4, "J_meV": 0.03}, {"pair": "Cr–Cr", "distance_Å": 6.26, "neighbours": 2, "J_meV": 0.0}, {"pair": "Cr–Cr", "distance_Å": 8.31, "neighbours": 2, "J_meV": 0.0}, {"pair": "Cr–Cr", "distance_Å": 8.39, "neighbours": 2, "J_meV": 0.0}, {"pair": "Cr–Cr", "distance_Å": 8.61, "neighbours": 8, "J_meV": 0.0}]}, "structure": {"cell": {"a": 8.31, "b": 8.39, "c": 6.26}, "sites": [["Cs", "2a", 0, 0, 0], ["Cs", "4h", 0.1902, 0.3091, 0.5], ["Cr", "2c", 0, 0.5, 0], ["F", "2b", 0, 0, 0.5], ["F", "4g", 0.1528, 0.3431, 0], ["F", "8i", 0.1112, 0.6066, 0.208]], "relaxed_in": "r²SCAN+U (U = 1 eV on Cr)", "starting_structure": "a measured one from the Crystallography Open Database"}, "ground_state": {"method": "r²SCAN+U", "program": "dft", "energy_above_hull_meV_per_atom": 0, "magnetic_order": "ferromagnetic", "kind_of_order_is_decided_in_this_method": false}, "notes_on_the_results": {"notes": ["They are fitted to E = −Σ J e·e over pairs of unit vectors, so a positive J favours parallel spins. There are 5 couplings, out to 8.6 Å, which take in those of longer bonds. The fit misses the energies by 0.00 meV per spin, where those energies span 0.16 meV per spin.", "All of one atom's couplings add up to: Cr +0.16 meV.", "In the model this order is stable against every small turn, so no spiral, canting or other order lies lower.", "The magnons are from linear spin-wave theory without anisotropy. Their stiffness is the geometric mean of three principal values that run from 0.41 to 1.6 meV Å².", "The remaining notes are on the crystal's structure and ground state.", "The crystal's structure is within 0.1 Å of space group P4/mbm.", "The crystal's relaxation began in space group P4/mbm with 22 atoms in the primitive cell, and didn't keep that symmetry.", "The magnetic order is undecided, since the lowest states are too close to rank with confidence."]}, "run_times": {"this_property": ["r²SCAN+U single point, 15 runs (spin-polarised): from 14 s (22 atoms, 54 k-points) to 37 s (44 atoms, 24 k-points) on 16 vCPUs (AMD EPYC), summing to 6.4 min.", "UppASD, classical Heisenberg Monte Carlo temperature scan with the model's ground state and spin waves (2 spins and 18 couplings per cell, supercells of some thousands of spins): 24 s on 16 vCPUs (AMD EPYC).", "Together these used 1.8 vCPU-hours."]}}